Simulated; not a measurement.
{"formula": "Zn(NH3)2Se4", "space_group": "P2_1", "property": "Bader charges", "method": {"name": "r²SCAN+rVV10, with Bader's analysis of the density", "program": "our DFT code", "known_error": "In our tests on over 100 crystals, our DFT code's and VASP's mean charges of an element differed by 0.01 e in the median, and by about 0.3 e at most, in perchlorates, where our DFT code's match a calculation with all the electrons."}, "notes": ["Sites are numbered by element in the order of the structure's list, and are given only where an element's atoms differ by 0.05 e or more.", "A Bader charge is not an oxidation state: in a salt it's usually smaller, and in an alloy it also counts how the atoms share the space.", "Our own script averages the atoms' charges, and gives any maximum of the density on a bond between two like atoms of a non-metal or metalloid to those atoms.", "The remaining notes are on the crystal's structure and ground state.", "The gap in r²SCAN+rVV10 is typically 20 to 30% too narrow, by our tests."], "values": {"mean_charges_e": {"Zn": 0.99, "N": -1.19, "H": 0.42, "Se": -0.28}, "charges_of_unlike_sites_e": {"Se1": -0.11, "Se2": -0.46, "Se3": -0.06, "Se4": -0.5}, "mean_basin_volumes_Å3": {"Zn": 13.1, "N": 15.4, "H": 3.7, "Se": 30.8}}, "structure": {"cell": {"a": 5.75, "b": 11.36, "c": 6.334, "beta": 113.74}, "sites": [["Zn", "2a", 0.1708, 0, 0.1148], ["N", "2a", 0.1521, 0.1176, 0.8659], ["N", "2a", 0.1884, 0.5072, 0.8945], ["H", "2a", 0.0307, 0.6411, 0.2338], ["H", "2a", 0.1887, 0.5135, 0.7339], ["H", "2a", 0.2284, 0.0868, 0.7556], ["H", "2a", 0.3056, 0.4385, 0.9737], ["H", "2a", 0.2748, 0.5818, 0.9806], ["H", "2a", 0.2472, 0.1932, 0.937], ["Se", "2a", 0.0302, 0.8197, 0.6162], ["Se", "2a", 0.2853, 0.8092, 0.0199], ["Se", "2a", 0.3847, 0.2758, 0.4246], ["Se", "2a", 0.4621, 0.0709, 0.4878]], "relaxed_in": "r²SCAN+rVV10", "starting_structure": "a calculated one from the Materials Project"}, "ground_state": {"method": "r²SCAN+rVV10", "program": "our DFT code", "energy_above_hull_meV_per_atom": 0, "magnetic_order": "none"}, "run_times": {"this_property": ["Our DFT code, r²SCAN+rVV10 single point with Bader charges (26 atoms, 126 k-points): 38 s on 16 vCPUs (AMD EPYC)."]}}